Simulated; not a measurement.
{"formula": "Co3ZnAl2", "space_group": "P4/mmm", "property": "plasma frequency and Fermi velocity", "method": {"name": "r²SCAN", "program": "The DFT code and BoltzTraP2 26.3.1", "known_error": "In our tests on 28 metals, its plasma frequencies missed the measured ones by 13% in the median and were mostly too high, most of all in the magnets Fe and FeSn, at 1.7 and 2.6 times the measured."}, "notes": ["BoltzTraP2 interpolated the bands from 157 irreducible k-points. The sums over the Fermi surface are at 300 K, without spin–orbit coupling. The plasma frequency is Drude's, unscreened. All electrons are taken to have one mean free path λ, which isn't calculated. Correlations that make electrons heavier are left out.", "These are the figures of the magnetic order that is given, and can change much with that order.", "The remaining notes are on the crystal's structure and ground state.", "r²SCAN puts the magnetic metals Cr, Fe and Co too low in energy beside many of their compounds, so one that has been made can seem unstable, most of all where that element is among its competing phases."], "caution": "The crystal's structure or ground state is in some doubt; see the notes after the results.", "values": {"plasma_frequency_eV": 3.86, "rms_fermi_velocity_1e5_m_per_s": 4.46, "resistivity_times_mean_free_path_1e-16_ohm_m2": 15.6, "lowest_plasma_frequency_eV": 3.18, "highest_plasma_frequency_eV": 4.16, "resistivity_times_mean_free_path_along_best_axis_1e-16_ohm_m2": 13.4, "resistivity_times_mean_free_path_along_worst_axis_1e-16_ohm_m2": 22.9}, "structure": {"cell": {"a": 2.825, "c": 8.576}, "sites": [["Co", "1a", 0, 0, 0], ["Co", "2g", 0, 0, 0.3296], ["Zn", "1d", 0.5, 0.5, 0.5], ["Al", "2h", 0.5, 0.5, 0.1674]], "relaxed_in": "r²SCAN", "starting_structure": "a calculated one from the Alexandria database"}, "ground_state": {"method": "r²SCAN", "program": "dft", "energy_above_hull_meV_per_atom": 55, "magnetic_order": "antiferromagnetic"}, "notes_on_the_results": {"notes": ["The plasma frequency is 4.16 eV in the ab plane and 3.18 along c, with a root mean square of 3.86. On their own k-mesh, these sums have 0.33 states per eV and atom at the Fermi level.", "The resistivity times λ is 13.4 × 10⁻¹⁶ Ω m² in the ab plane and 22.9 along c, with a harmonic mean of 15.6.", "The remaining notes are on the crystal's structure and ground state.", "DFT often gives a metal weak moments that the real one lacks, so this one's may not be real."]}, "run_times": {"this_property": ["r²SCAN single point with band energies, 3 runs (12 atoms, 675 k-points, spin-polarised): from 11 s (bands at 60 k-points) to 27 s (bands at 320 k-points) on 16 vCPUs (AMD EPYC), summing to 57 s.", "BoltzTraP2, band interpolation and Boltzmann transport, 2 runs (12 atoms, 18 bands): 12 s (60 irreducible k-points) and 15 s (157 irreducible k-points) on 4 vCPUs (AMD EPYC).", "Together these used 17 vCPU-minutes."]}}